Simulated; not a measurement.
{"formula": "Cd2TeSe", "space_group": "I-42d", "property": "point defect", "of": {"defect": "Se on Cd's site"}, "method": {"name": "HSE06 supercell at one k-point, with the atoms held where r²SCAN+rVV10 left them after a search in PBEsol, and corrected for its size", "program": "VASP 6.6.1, with our DFT code for the band gap and the permittivities, and pydefect 0.10.1 for the correction", "known_error": "This sort of defect wasn't checked systematically, but donors' levels deeper than 0.1 eV were 0.3 eV from measured ones on average, and anion vacancies' 0.5 eV."}, "notes": ["Charges from +4 to −2 were calculated, in a supercell of 48 atoms whose images lie 11.8 Å apart. There, at one mean-value k-point, away from Γ, VASP relaxed 29 defect structures with PBEsol, and then, with r²SCAN+rVV10, the best at each charge that the defect held. A relaxation stops, often at its first step in the second functional, once it is predicted to gain under 4 meV more in the first or 8 meV in the second, and that gain is counted. One that runs out of steps may have up to 50 meV left. The size correction (after Kumagai and Oba) uses a static permittivity of 10.3.", "The remaining notes are on the crystal's structure and ground state.", "Without spin–orbit coupling, a narrow gap in r²SCAN+rVV10 of a compound of Sb, Te, Hg or Tl can be too wide as well as too narrow.", "With spin–orbit coupling a gap in r²SCAN+rVV10 is usually too narrow, so it needn't be nearer the real one than the gap without."], "caution": "Some of these results are doubtful; see the notes after them.", "structure": {"cell": {"a": 6.308, "c": 12.609}, "sites": [["Cd", "8d", 0.2721, 0.25, 0.125], ["Te", "4a", 0, 0, 0], ["Se", "4b", 0, 0, 0.5]], "relaxed_in": "r²SCAN+rVV10", "starting_structure": "a calculated one from the Alexandria database"}, "values": {"host_band_gap_eV": 1.47, "stable_charges": [2, 1, 0, -2], "further_charges_may_be_stable": true, "transition_levels": [{"charges": "+2/+1", "above_valence_band_eV": 0.08, "below_conduction_band_eV": 1.39}, {"charges": "+1/0", "above_valence_band_eV": 0.24, "below_conduction_band_eV": 1.22}, {"charges": "0/-2", "above_valence_band_eV": 1.47, "below_conduction_band_eV": 0.0}]}, "ground_state": {"method": "r²SCAN+rVV10", "program": "our DFT code", "energy_above_hull_meV_per_atom": 7, "magnetic_order": "none"}, "notes_on_the_results": {"notes": ["VASP then ran HSE06 on five of the defect's structures and on the perfect cell, with the atoms held. Those are the states that were stable in r²SCAN or might become so, and the hybrid hasn't tested any other charge. The valence-band top is the perfect cell's highest level, moved by r²SCAN's step from its k-point to the true top, and the gap of 1.5 eV is HSE06's by our DFT code. These values leave out spin–orbit coupling, which narrows the ground state's gap by 0.19 eV.", "As the Fermi level rises through the gap, the defect's charge goes from +2 to +1, then 0, then −2. (+2/+1) lies 0.08 eV above the valence-band top and 1.39 eV below the conduction-band bottom. (+1/0) lies 0.24 eV above the valence-band top and 1.22 eV below the conduction-band bottom. (0/−2) lies 1.47 eV above the valence-band top and 0.00 eV below the conduction-band bottom. It takes more than one electron at once, but there the charge −1 lies 0.07 eV higher, so near that a negative U isn't shown.", "Counting from the valence-band top, the study from r²SCAN+rVV10's energies, in the same gap, has (+2/+1) at 0.05 eV; (+1/0) at 0.24 eV; (0/−2) at 1.32 eV.", "At a charge of +2, it has 2 Se at 2.62 to 2.75 Å and 2 Te at 2.73 Å, where Cd had 2 Se at 2.65 Å and 2 Te at 2.81 Å. At a charge of +1, with one unpaired electron and 73% of the atoms' spin on two Se, it has 2 Te at 2.69 Å and 2 Se at 2.71 to 3.15 Å, where Cd had 2 Se at 2.65 Å and 2 Te at 2.81 Å, and lies 0.5 Å off the site. At a charge of 0, it has 2 Te at 2.68 to 2.73 Å and 1 Se at 2.68 Å, where Cd had 2 Se at 2.65 Å and 2 Te at 2.81 Å (of which 1 Se is now 3.51 Å away), and lies 1.0 Å off the site. At a charge of −2, it has 1 Se at 2.51 Å, 2 Cd at 2.65 to 2.82 Å and 1 Te at 3.09 Å, where Cd had 2 Se at 2.65 Å and 2 Te at 2.81 Å (of which 1 Te is now 3.73 Å away and 1 Se is now 3.90 Å away), and lies 1.9 Å off the site, and one Se atom has moved 1.4 Å away from the defect's site.", "That near the valence-band top, and at so high a charge, (+2/+1) may not lie in the gap at all, given the error of the correction for the cell's size. That near the conduction-band bottom, and at so high a charge, (0/−2) may not lie in the gap at all, given the error of the correction for the cell's size.", "Places off the site weren't searched at a charge of +4, and so small an ion may lie lower at one. Only the nearest neighbours are listed, so longer bonds may be left out.", "The charge +1 is stable by only 0.08 eV, which is within this method's error, so it may not be stable at all."]}, "run_times": {"this_property": ["Our DFT code, r²SCAN single point, 2 runs (8 atoms): 8 s (36 k-points) and 12 s (147 k-points) on 4 vCPUs (AMD EPYC).", "Our DFT code, r²SCAN single point with band energies, 3 runs (8 atoms): from 8 s (75 k-points, bands at 4 k-points) to 13 s (36 k-points, bands at 39 k-points) on 4 vCPUs (AMD EPYC), summing to 30 s.", "Our DFT code, HSE06 single point (8 atoms, 75 k-points): 37 s on 16 vCPUs (AMD EPYC).", "Our DFT code, r²SCAN DFPT Γ-point phonons, permittivity and Born charges with their ground state (8 atoms, 5×5×5 k-mesh, 7×7×7 k-mesh for the density and further k-points of its own for the field's response): 2.1 min on 16 vCPUs (AMD EPYC).", "pydefect, finite-size charge corrections, 31 runs: 2 to 3 s each on 4 vCPUs, summing to 64 s.", "Its runs, timed or not, include those on the perfect crystal, and the semilocal search for the defect's structures."]}}